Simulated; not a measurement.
{"formula": "Ca2Zn6Al", "space_group": "P-3m1", "property": "optical response and colour of a metal", "method": {"name": "r²SCAN", "program": "dft", "known_error": "In our tests on 21 metals, its reflectance near 633 nm missed the measured one by 4 percentage points in the median, but by 19 to 28 in copper, TiN and AuAl₂, and in an earlier test by 38 in VN."}, "notes": ["The spectrum is that of independent particles, without local fields or spin–orbit coupling. The free electrons' damping isn't calculated, but taken as 0.1 eV. The transitions between bands are smeared by 0.1 eV, and their lifetimes, which would smooth peaks and dips, are left out.", "A reflectance is a flat surface's at normal incidence, and the colour is that of its mirror reflection in daylight. They and ε are means over polarisations. The film is free-standing and has that mean ε, and the sunlight is AM1.5G. The sphere is far smaller than the wavelength, and a value for a range is a mean over photon energy.", "The lowest plasmon is taken as the first energy at which ε₁ rises through zero with an ε₂ under 2, or under 5 if that zero is sharp. The strongest peak of energy loss can lie far higher. Over 8 eV ε₁ often grazes zero, so the plasmon can be many eV wide, and another zero could have counted. Its energy hasn't been tested against measurement."], "structure": {"cell": {"a": 5.653, "c": 6.005}, "sites": [["Ca", "2d", "1/3", "2/3", 0.1406], ["Zn", "6i", 0.1769, 0.8231, 0.6569], ["Al", "1a", 0, 0, 0]], "relaxed_in": "r²SCAN", "starting_structure": "a calculated one from the Alexandria database"}, "values": {"unscreened_plasma_energy_of_free_electrons_eV": 5.39, "least_unscreened_plasma_energy_over_polarisations_eV": 5.28, "polarisation_of_plasmon_and_onset": "none, as they are those of the mean ε", "lowest_plasmon_eV": 12.32, "interband_onset_eV": null, "reflectance_percent": {"450 nm": 66, "550 nm": 74, "633 nm": 78, "650 nm": 79}, "permittivity_at_633_nm": {"ε1": -19, "ε2": 14}, "interband_ε2": {"0.5 eV": 86, "0.75 eV": 75, "1 eV": 62, "1.25 eV": 50, "1.5 eV": 29, "2 eV": 13, "3 eV": 8.7, "5 eV": 3.9}, "plasmonic_quality_−ε1/ε2_at_633_nm": 1.3, "colour_CIELAB": {"L*": 89, "a*": 1, "b*": 6, "C*": 6}, "sunlight_absorbed_by_an_opaque_piece_percent": 24, "daylight_through_a_10_nm_film_percent": 27, "width_of_hyperbolic_range_eV": 0.0, "absorption_of_a_small_sphere_in_water_um2_per_um3": {"400 to 700 nm": 17, "700 to 1350 nm": 2.3}, "mean_interband_ε2_from_800_to_2500_nm": 59}, "ground_state": {"method": "r²SCAN", "program": "dft", "energy_above_hull_meV_per_atom": 44, "magnetic_order": "none"}, "notes_on_the_results": {"notes": ["The free electrons' plasma energy is 5.39 eV (5.3 across c and 5.6 along c). With the transitions between bands, the lowest plasmon lies at 12.32 eV, where the mean ε₁ rises through zero and ε₂, with the free electrons' part, is 0.47.", "The mean ε₂ of the transitions between bands is already over 1 at 0.3 eV, the lowest energy that is looked at, so no onset is given. A clear window, in which it stays under 1 just above the plasmon, is looked for only where the plasmon lies under 5 eV.", "The absorption of a small sphere of it in water has no strong, clear peak between 0.5 and 5 eV, but rises to 133 μm² per μm³ by 5 eV. The sphere's plasmon needs ε₁ near −3.5 and a small ε₂."]}, "run_times": {"this_property": ["r²SCAN single point with independent-particle optics (9 atoms, 448 k-points, 108 bands, k·p interpolation between the k-points): 63 s on 4 vCPUs (AMD EPYC)."]}}